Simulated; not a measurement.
{"material": "amorphous Si₉₅Ca₅ oxynitride with 80% N", "family": "silicate glasses and oxynitrides", "design": {"base": "Si", "second": "Ca", "second_percent": 5, "third": null, "third_percent": 0, "fourth": null, "fourth_percent": 0, "nitrogen": 80}, "nominal_atomic_percent": {"Ca": 2.09, "N": 46.57, "O": 11.64, "Si": 39.7}, "method": "One cell of this glass, which learned potentials quenched from the melt and DFT then relaxed. One cell's values scatter about the glass's. Springs kept the hot anions from pairing. So fast a quench leaves more disorder than a real glass has, and the composition may really crystallise or unmix. VASP then calculated the cells in r²SCAN+rVV10 at one k-point, without spin. A cell counts as relaxed if no force is over 0.15 eV/Å. A learned potential proposes how the ions follow a strain or a field, and directions in which it slides are pinned. That can leave one cell's modulus a fifth too high. The moduli are Voigt's averages, an upper bound. Neighbours are counted within 1.32 times the cation's usual distance to its three nearest anions, and their means are over the cations. The mean bond length averages each kind of bond's median. The formation energy is from the elements' crystals and molecules, whose runs had their own cutoff and k-meshes, with no correction. The electrons' responses are plain r²SCAN's. The spectrum is of independent electrons on a finer mesh, with the empty bands raised by HSE06's shift. Tauc's line is fitted where α is 30,000 to 200,000 per cm, and no gap is given where it ends well below the cells' lowest transitions. The index is at 633 nm, from ε∞ in a finite field, with that spectrum's dispersion.", "check_against_measurements": {"summary": "Against measurements on dense films and bulk glasses of oxides and oxynitrides, this method's mean error, and its root-mean-square error in a change, were: density 1% low and 5% (45 cases); Young's modulus 18% low and 21% (29 cases); index 1% high and 3% (34 cases); dielectric constant κ 3% low and 37% (76 cases); Tauc gap 13% low and 23% (31 cases, and 1 with no value). Over amorphous materials of all sorts, they were 1% high and 2% for 50 bond lengths, and 1% high and 13% for 53 coordination numbers. No formation energy or thermal conductivity was compared.", "properties": {"density": {"bar": "met", "least_change_taken_as_resolved": "12%"}, "Young's modulus": {"bar": "missed, with an error in a change of 21% (23% among films), against a bar of 11% and 64% for predicting no change", "least_change_taken_as_resolved": "26%"}, "refractive index": {"bar": "missed, with an error in a change of 4.1% among films, against a bar of 3.5% and 19% for predicting no change", "least_change_taken_as_resolved": "7%"}, "dielectric constant κ": {"bar": "missed, with an error in a change of 37% (45% among films), against a bar of 15% and 90% for predicting no change", "least_change_taken_as_resolved": "57%"}, "Tauc gap": {"bar": "missed, with an error in a change of 23%, against a bar of 9% and 39% for predicting no change", "least_change_taken_as_resolved": "26%"}, "mean bond length": {"bar": "missed, with an error in a change of 2.7% among films, against a bar of 2% and 22% for predicting no change", "least_change_taken_as_resolved": "4%"}, "mean coordination number": {"bar": "missed, with an error in a change of 13% (15% among films), against a bar of 10% and 69% for predicting no change", "least_change_taken_as_resolved": "17%"}}}, "atoms_in_the_cell": {"Ca": 2, "N": 46, "O": 11, "Si": 39}, "density_g_per_cm3": 3.021, "youngs_modulus_gpa": 219.685, "mean_coordination": 4.122, "mean_bond_length_angstrom": 1.794, "formation_energy_ev_per_atom": -1.404, "bulk_modulus_gpa": 139.911, "shear_modulus_gpa": 88.704, "failures": [], "structure_from_the_learned_potential": {"cubic_cell_side_angstrom": 10.324, "positions_angstrom": {"Ca": [[5.449, 7.119, 2.245], [3.471, 3.216, 7.85]], "N": [[9.449, 2.673, 6.037], [9.529, 7.78, 9.147], [7.166, 2.397, 2.212], [7.644, 0.151, 7.67], [2.997, 0.122, 3.829], [5.995, 4.849, 1.519], [2.091, 6.531, 5.848], [8.447, 8.078, 6.31], [9.064, 2.127, 0.242], [6.479, 1.734, 10.044], [9.508, 7.987, 1.662], [3.651, 7.709, 3.715], [0.851, 8.839, 7.16], [4.687, 5.594, 9.233], [4.291, 2.536, 2.85], [8.434, 4.334, 3.51], [2.129, 6.974, 8.792], [7.91, 9.882, 0.857], [3.621, 5.022, 4.127], [0.184, 10.141, 0.052], [5.989, 3.778, 4.657], [1.351, 6.255, 2.875], [3.869, 2.968, 0.069], [5.698, 0.764, 3.712], [2.007, 3.798, 2.131], [0.564, 5.359, 0.148], [8.157, 0.693, 4.957], [2.56, 10.098, 9.103], [2.08, 9.088, 1.619], [9.361, 3.804, 8.494], [0.026, 6.209, 7.459], [6.153, 7.81, 7.944], [4.283, 0.311, 1.076], [6.067, 9.103, 5.773], [7.109, 2.546, 7.324], [2.612, 0.787, 6.773], [0.129, 1.256, 8.038], [6.611, 6.305, 4.397], [1.011, 2.797, 9.984], [3.65, 8.616, 7.048], [7.45, 8.792, 3.537], [4.871, 0.916, 8.456], [5.0, 6.092, 6.48], [3.304, 5.73, 0.895], [1.505, 3.881, 7.173], [9.839, 0.022, 2.758]], "O": [[0.346, 4.767, 4.962], [4.09, 8.139, 0.022], [8.589, 4.547, 0.8], [9.277, 6.953, 4.091], [0.664, 0.575, 5.145], [1.823, 1.312, 1.61], [10.147, 2.396, 3.541], [1.02, 8.493, 3.898], [8.042, 4.888, 6.174], [7.037, 5.115, 8.432], [2.448, 2.594, 4.715]], "Si": [[9.769, 7.82, 7.379], [2.2, 2.709, 0.835], [6.751, 10.051, 4.486], [4.666, 4.632, 0.474], [6.572, 1.306, 8.393], [1.312, 0.05, 7.782], [9.744, 0.939, 4.162], [3.048, 3.508, 3.478], [0.48, 6.432, 9.152], [5.839, 6.118, 8.081], [7.189, 8.911, 7.122], [5.108, 5.299, 4.936], [2.227, 1.017, 5.098], [7.945, 4.065, 7.611], [8.556, 9.275, 2.321], [7.525, 4.091, 1.906], [3.688, 10.215, 7.784], [8.226, 1.479, 6.488], [2.516, 8.878, 3.307], [9.348, 8.865, 0.122], [5.915, 2.482, 3.421], [1.01, 5.281, 6.379], [3.161, 9.483, 0.322], [5.068, 7.89, 6.513], [10.317, 1.397, 9.76], [7.392, 4.792, 4.696], [7.893, 7.532, 4.697], [9.777, 3.825, 10.21], [4.808, 1.481, 10.215], [2.605, 6.443, 4.162], [0.14, 2.946, 7.453], [9.676, 3.601, 4.491], [3.468, 6.691, 9.804], [0.849, 10.324, 1.615], [4.204, 0.814, 2.807], [7.697, 1.373, 0.856], [0.111, 7.391, 3.027], [2.179, 7.696, 7.156], [1.712, 5.356, 1.475]]}}, "structure_relaxed_by_dft": {"cubic_cell_side_angstrom": 10.313, "positions_angstrom": {"Ca": [[5.416, 7.099, 2.255], [3.243, 3.073, 8.057]], "N": [[9.417, 2.669, 6.003], [9.515, 7.775, 9.125], [7.164, 2.403, 2.207], [7.641, 0.167, 7.65], [2.988, 0.125, 3.833], [5.991, 4.85, 1.532], [2.086, 6.531, 5.837], [8.433, 8.077, 6.293], [9.125, 2.134, 0.282], [6.508, 1.748, 10.025], [9.507, 7.979, 1.65], [3.65, 7.705, 3.71], [0.851, 8.826, 7.146], [4.692, 5.593, 9.243], [4.283, 2.537, 2.864], [8.432, 4.348, 3.487], [2.132, 6.961, 8.784], [7.929, 9.887, 0.837], [3.623, 5.023, 4.114], [0.204, 10.124, 0.045], [5.996, 3.776, 4.645], [1.348, 6.251, 2.868], [3.896, 2.955, 0.13], [5.694, 0.76, 3.7], [1.994, 3.794, 2.137], [0.572, 5.335, 0.136], [8.14, 0.683, 4.937], [2.563, 10.1, 9.096], [2.081, 9.079, 1.612], [9.345, 3.79, 8.477], [0.026, 6.202, 7.443], [6.155, 7.804, 7.947], [4.291, 0.306, 1.087], [6.064, 9.1, 5.77], [7.089, 2.558, 7.295], [2.615, 0.788, 6.768], [0.133, 1.256, 8.022], [6.593, 6.298, 4.391], [1.086, 2.783, 9.936], [3.649, 8.609, 7.043], [7.418, 8.772, 3.514], [4.877, 0.904, 8.469], [4.997, 6.102, 6.483], [3.299, 5.727, 0.904], [1.47, 3.874, 7.129], [9.824, 0.005, 2.763]], "O": [[0.353, 4.764, 4.928], [4.094, 8.133, 0.019], [8.575, 4.539, 0.779], [9.259, 6.955, 4.08], [0.659, 0.585, 5.146], [1.814, 1.308, 1.638], [10.126, 2.385, 3.516], [1.021, 8.485, 3.891], [8.044, 4.89, 6.159], [7.029, 5.109, 8.431], [2.427, 2.598, 4.706]], "Si": [[9.757, 7.811, 7.354], [2.215, 2.695, 0.863], [6.737, 10.034, 4.473], [4.668, 4.634, 0.486], [6.568, 1.321, 8.372], [1.303, 0.045, 7.76], [9.726, 0.933, 4.158], [3.041, 3.513, 3.481], [0.479, 6.426, 9.133], [5.828, 6.11, 8.079], [7.182, 8.908, 7.122], [5.099, 5.284, 4.951], [2.224, 1.024, 5.094], [7.927, 4.066, 7.595], [8.537, 9.257, 2.312], [7.52, 4.103, 1.905], [3.692, 10.199, 7.78], [8.193, 1.483, 6.455], [2.517, 8.873, 3.3], [9.341, 8.862, 0.112], [5.913, 2.481, 3.421], [1.004, 5.28, 6.35], [3.166, 9.477, 0.323], [5.067, 7.886, 6.516], [0.037, 1.393, 9.749], [7.389, 4.794, 4.681], [7.869, 7.522, 4.685], [9.773, 3.824, 10.186], [4.841, 1.476, 10.235], [2.602, 6.441, 4.156], [0.115, 2.938, 7.412], [9.666, 3.598, 4.46], [3.469, 6.681, 9.799], [0.842, 10.304, 1.625], [4.195, 0.818, 2.812], [7.724, 1.397, 0.857], [0.11, 7.382, 3.023], [2.183, 7.683, 7.149], [1.708, 5.347, 1.479]]}}, "run_times": ["melt and quench on the learned potential PET-MAD-S 1.6 (with VASP's single points, to correct its pressure), 6 runs (98 to 103 atoms): 4,231 to 4,510 s each on 4 vCPUs (Intel Xeon).", "r²SCAN+rVV10 relaxation in VASP, 6 runs (98 to 103 atoms): 294 to 1,498 s each on 16 vCPUs (AMD EPYC, Intel Xeon).", "r²SCAN response to a field in VASP, 4 runs (103 atoms): 595 to 1,017 s each on 16 vCPUs (AMD EPYC, Intel Xeon).", "r²SCAN+rVV10 force constants in VASP, 4 runs (103 atoms): 463 to 1,520 s each on 16 vCPUs (AMD EPYC, Intel Xeon).", "r²SCAN+rVV10 elastic constants in VASP, 6 runs (98 to 103 atoms): 619 to 1,022 s each on 16 vCPUs (AMD EPYC, Intel Xeon).", "HSE06 levels in VASP, 4 runs (103 atoms): 107 to 148 s each on 16 vCPUs (AMD EPYC, Intel Xeon).", "r²SCAN optical spectrum in VASP, 4 runs (103 atoms): 434 to 708 s each on 16 vCPUs (AMD EPYC, Intel Xeon)."]}